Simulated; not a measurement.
{"formula": "LaMg5Rh2", "space_group": "Immm", "property": "orbital make-up of the electronic states", "method": {"name": "r²SCAN, with Löwdin's projections of the states", "program": "our DFT code", "known_error": "In our tests on 61 crystals, our DFT code and VASP agreed within 0.05 eV on a centre and 1 point on a share nine times in ten, but another choice of orbitals often changes a share by 10 to 60% of itself, and typically moves a centre by 0.1 eV, or by 0.3 for an early metal's d and 0.7 for a metal's p."}, "notes": ["Our DFT code projects the states on free atoms' orbitals, made orthogonal by Löwdin's method, and our own script averages over energy, so counts and shares are approximate.", "A shell's centre is the mean energy of the middle 80% of its filled states, over all its element's atoms, and its marks are the means around their 10% and 90% points. Its count includes its share of the bonds, so a formally empty shell has one too.", "Energies are from the Fermi level, and states are counted down to −12 eV, or −17 for La 5d. A shell may have gaps between its marks, so its centre is a mean and needn't be a level. Weight in a distant band can pull a mark far out, and the centre too.", "Densities of states are of both spins, and are converged to about 5%, except beside narrow peaks and in dips. Those at the Fermi level are averaged over about 0.1 eV, so beside a steep edge they take in its tail.", "The d shell of La is wide enough to take in part of the neighbours' states, so its weight in the filled states and at the Fermi level can be too high.", "The f shell of La is empty in the free atom, so its count is mixed in from other states, and its weight in the filled states and at the Fermi level depends much on the projection."], "caution": "Some of these results are doubtful; see the notes after them.", "structure": {"cell": {"a": 4.19, "b": 8.296, "c": 9.738}, "sites": [["La", "2a", 0, 0, 0], ["Mg", "2d", 0.5, 0, 0.5], ["Mg", "8l", 0, 0.1808, 0.3324], ["Rh", "4j", 0.5, 0, 0.2276]], "relaxed_in": "r²SCAN", "starting_structure": "a calculated one from the Alexandria database"}, "values": {"filled_shells": {"La 5d": {"electrons_per_atom": 2.4, "centre_eV": -2.04, "lower_mark_eV": -3.8, "upper_mark_eV": -0.3}, "La 4f": {"electrons_per_atom": 0.2, "centre_eV": -1.54, "lower_mark_eV": -2.8, "upper_mark_eV": -0.2}, "Rh 4d": {"electrons_per_atom": 8.9, "centre_eV": -2.24, "lower_mark_eV": -3.1, "upper_mark_eV": -1.4}}, "states_at_the_fermi_level_per_eV_per_atom": 0.46, "mean_states_per_eV_per_atom_in_ranges_from_the_fermi_level": {"−1.5 to 0 eV": 0.47, "−0.3 to 0 eV": 0.46, "0 to 0.3 eV": 0.45, "0 to 1.5 eV": 0.54}, "shares_at_the_fermi_level_percent": {"La 5d": 21, "Rh 4d": 18, "La 4f": 3, "the rest": 58}, "states_at_the_fermi_level_per_eV_per_atom_of_its_element": {"La 5d": 0.78, "La 4f": 0.092, "Rh 4d": 0.33}}, "ground_state": {"method": "r²SCAN", "program": "our DFT code", "energy_above_hull_meV_per_atom": 16, "magnetic_order": "none"}, "notes_on_the_results": {"notes": ["Within 1.5 eV of the Fermi level the density of states, per eV and atom and averaged over about 0.1 eV, is highest (0.85) at the lower end of that range. Within 1.5 eV of the Fermi level it is lowest (0.35) at −0.70 eV.", "The rest of the states lies in shells that aren't named, such as most elements' outer s, or in no orbital, as between the atoms. At the Fermi level it is so large that the named shells are a poor description. Most metals' empty p shells aren't projected on, so their neighbours' counts and shares take in part of that weight."]}, "run_times": {"this_property": ["Our DFT code, r²SCAN single point with density of states (8 atoms, 10×10×10 k-mesh, 18×18×18 k-mesh for the density of states): 44 s on 16 vCPUs (AMD EPYC)."]}}